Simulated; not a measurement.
{"formula": "CuTe2Br", "space_group": "P2_1/c", "property": "one free layer's structure and bands, and the energy to peel it off the crystal", "method": {"name": "r²SCAN+rVV10, with HSE06 for the gap that is marked so", "program": "dft", "known_error": "In our tests its exfoliation energies lay within the wide scatter of measurements for three crystals and 35% under the one measurement for a fourth, the gaps of 11 monolayers were on average a fifth narrower than tunnelling spectra give on a substrate (which itself narrows them), and the ionisation energies of three dichalcogenides were within 0.15 eV of the usual values on a substrate, so that with the narrow gaps their affinities came out 0.4 to 0.6 eV too large, while wide-gap BN's ionisation energy was 1.5 eV too small. Those tests were all without HSE06."}, "notes": ["X lies along the layer's a, and Y along its b.", "The layer's other figures leave out spin–orbit coupling.", "The shortest contact between the crystal's layers is Te–Br.", "The layer was relaxed with about 14 Å of vacuum between its images, keeping its symmetry, and wasn't tested for distortions or unstable vibrations. Its cell is converged to about 0.3% by its stress, with any steps made between relaxations in fixed cells.", "The space group and the ground state are the bulk crystal's, as are the sizes of the errors in the later notes, though their warnings about the method hold for the layer too.", "The remaining notes are on the crystal's structure and ground state.", "r²SCAN+rVV10 puts Cu's and Ag's filled d levels too high, so such a compound's gap is typically 0.6 to 1.1 eV too narrow, and can close."], "caution": "Some of these results are doubtful; see the notes after them.", "structure": {"free_layer": {"layer_group_in_its_standard_setting": "p2_122", "cell": {"a": 5.113, "b": 8.228, "gamma": 90.0}, "columns": ["element", "x", "y", "height_Å"], "atoms": [["Cu", 0.25, 0.1721, 0.0], ["Cu", 0.75, 0.8279, 0.0], ["Te", 0.0897, 0.655, -1.162], ["Te", 0.9103, 0.345, -1.162], ["Te", 0.4103, 0.655, 1.162], ["Te", 0.5897, 0.345, 1.162], ["Br", 0.5, 0.0, -1.527], ["Br", 0.0, 0.0, 1.527]], "relaxed_in": "r²SCAN+rVV10"}, "bulk_crystal": {"cell": {"a": 8.346, "b": 5.024, "c": 12.31, "beta": 116.66}, "sites": [["Cu", "4e", 0.1814, 0.1487, 0.25], ["Te", "4e", 0.2727, 0.0054, 0.6396], ["Te", "4e", 0.418, 0.7009, 0.857], ["Br", "4e", 0.0907, 0.0988, 0.8841]], "relaxed_in": "r²SCAN+rVV10", "starting_structure": "a calculated one from the Materials Project"}}, "values": {"exfoliation_energy_meV_per_Å2": 21.1, "exfoliation_energy_meV_per_atom": 110, "layer_band_gap_eV": 1.07, "layer_gap_is_direct": false, "layer_least_direct_gap_eV": 1.31, "layer_valence_top_at": "Y", "layer_conduction_bottom_at": "Γ", "layer_band_gap_hse06_eV": 1.87, "layer_band_gap_with_spin_orbit_eV": 1.04, "layer_ionisation_energy_eV": 5.27, "layer_electron_affinity_eV": 4.2, "layer_magnetic_order": "none", "layer_thickness_between_outermost_nuclei_Å": 3.05, "layer_strain_when_freed_percent": {"least": -1.4, "greatest": 1.8}, "layer_spacing_in_the_crystal_Å": 5.5, "shortest_contact_between_layers_Å": 3.44}, "ground_state": {"method": "r²SCAN+rVV10", "program": "dft", "energy_above_hull_meV_per_atom": 0, "magnetic_order": "none"}, "notes_on_the_results": {"notes": ["Where the edges lie is less sure than the gap, since other valleys may come close.", "In HSE06, by the DFT code, at the same positions and without spin–orbit coupling, the layer's gap is 1.87 eV, indirect by 0.23 eV. The crystal's gap in HSE06 is 1.29 eV.", "In the DFT code's r²SCAN+rVV10, the layer's gap is 1.04 eV with spin–orbit coupling and 1.07 eV without."]}, "run_times": {"this_property": ["r²SCAN+rVV10 single point, 6 runs (16 atoms, 96 k-points): 15 to 20 s each on 16 vCPUs (AMD EPYC), summing to 1.7 min.", "r²SCAN+rVV10 single point, 3 runs (8 atoms, cell with vacuum): from 16 s (15 k-points) to 43 s (24 k-points) on 4 vCPUs (AMD EPYC), summing to 82 s.", "r²SCAN+rVV10 relaxation in a fixed cell, 4 runs (8 atoms, 24 k-points, cell with vacuum): from 15 s to 17 s (both of those: 6 steps) on 16 vCPUs (AMD EPYC), summing to 64 s.", "r²SCAN+rVV10 single point with band energies, 2 runs (8 atoms, bands at 37 k-points, cell with vacuum): 17 s (12 k-points) and 18 s (15 k-points) on 16 vCPUs (AMD EPYC).", "r²SCAN+rVV10 single point with band energies, 2 runs (8 atoms, bands at 12 k-points, cell with vacuum): 21 s (15 k-points) and 28 s (12 k-points) on 4 vCPUs (AMD EPYC).", "HSE06 single point with band energies, 2 runs: 38 s (8 atoms, 20 k-points, bands at 3 k-points, cell with vacuum) and 52 s (16 atoms, 36 k-points, bands at 6 k-points) on 32 vCPUs (AMD EPYC).", "r²SCAN+rVV10+SOC single point with band energies (8 atoms, 8 k-points, bands at 14 k-points, cell with vacuum): 31 s on 16 vCPUs (AMD EPYC).", "Together these used 2.0 vCPU-hours."]}}